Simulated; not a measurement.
{"formula": "Rb4NaHg3F12", "space_group": "Im-3m", "property": "band gap", "method": {"name": "HSE06, without phonons or spin–orbit coupling", "program": "dft", "known_error": "In our tests HSE06 and r²SCAN disagreed on which magnets are half-metals, as on Co₂MnSi and Co₂FeSi, and we have no test of one spin's gap against measurement."}, "notes": ["HSE06 exaggerates a metal's splitting of the spins, and can make a half-metal of one that really has no such gap, or no moments.", "The calculation keeps the crystal's symmetry, so it could miss a gap that needs orbitals or charges to order, or atoms to pair.", "The remaining notes are on the crystal's structure and ground state.", "Without a U, r²SCAN can turn an insulating oxide or halide with moments into a metal.", "r²SCAN can give a metal moments that are too large, or that the real one lacks, and can choose the wrong order."], "caution": "The crystal's structure or ground state is in some doubt; see the notes after the results.", "values": {"band_gap_eV": 0.0, "gap_of_one_spin_eV": 3.85, "sizes_of_the_largest_moments_within_atomic_spheres_μB": {"Hg": 0.12}}, "structure": {"cell": {"a": 8.949}, "sites": [["Rb", "8c", 0.25, 0.25, 0.25], ["Na", "2a", 0, 0, 0], ["Hg", "6b", 0, 0.5, 0.5], ["F", "12d", 0.25, 0, 0.5], ["F", "12e", 0.2561, 0, 0]], "relaxed_in": "r²SCAN", "starting_structure": "a calculated one from the Alexandria database"}, "ground_state": {"method": "r²SCAN", "program": "dft", "energy_above_hull_meV_per_atom": 1, "band_gap_eV": 0.0, "band_gap_with_spin_orbit_eV": 0.0, "magnetic_order": "ferromagnetic"}, "notes_on_the_results": {"notes": ["It is a half-metal in HSE06: the majority spin has a gap of 3.85 eV, with the Fermi level about 0.3 eV above the gap's lower edge.", "In r²SCAN it isn't a half-metal.", "The remaining notes are on the crystal's structure and ground state.", "The ground state's Fermi level lies about 0.3 eV below a gap of about 2.3 eV, with 1 hole between them for every 20 atoms. A functional without exact exchange, or a high symmetry, can spread out a carrier that the real crystal traps."]}, "run_times": {"this_property": ["HSE06 single point with band energies (20 atoms, 4×4×4 k-mesh, bands at 3 k-points, spin-polarised): 79 s on 16 vCPUs (AMD EPYC)."]}}